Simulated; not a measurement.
{"formula": "FePdSb4", "space_group": "P2/m", "property": "Bader charges", "method": {"name": "r²SCAN, with Bader's analysis of the density", "program": "our DFT code", "known_error": "In our tests on over 100 crystals, our DFT code's and VASP's mean charges of an element differed by 0.01 e in the median, and by about 0.3 e at most, in perchlorates, where our DFT code's match a calculation with all the electrons."}, "notes": ["Sites are numbered by element in the order of the structure's list, and are given only where an element's atoms differ by 0.05 e or more.", "A Bader charge is not an oxidation state: in a salt it's usually smaller, and in an alloy it also counts how the atoms share the space.", "Our own script averages the atoms' charges, and gives any maximum of the density on a bond between two like atoms of a non-metal or metalloid to those atoms.", "Electrons between the atoms, as in an electride, count as an atom's unless the density has a maximum there.", "The values leave out spin–orbit coupling.", "The remaining notes are on the crystal's structure and ground state.", "r²SCAN puts the magnetic metals Cr, Fe and Co too low in energy beside many of their compounds, so one that has been made can seem unstable, most of all where that element is among its competing phases.", "r²SCAN can give a metal moments that are too large, or that the real one lacks, and can choose the wrong order."], "structure": {"cell": {"a": 5.642, "b": 3.571, "c": 6.568, "beta": 89.73}, "sites": [["Fe", "1a", 0, 0, 0], ["Pd", "1h", 0.5, 0.5, 0.5], ["Sb", "2m", 0.1854, 0, 0.6484], ["Sb", "2n", 0.294, 0.5, 0.1304]], "relaxed_in": "r²SCAN", "starting_structure": "a calculated one, made by putting other elements into a structure from the Materials Project or the Crystallography Open Database and relaxing it with the learned potential PET-OMat"}, "values": {"mean_charges_e": {"Fe": 0.01, "Pd": -0.5, "Sb": 0.12}, "charges_of_unlike_sites_e": {"Sb1": 0.18, "Sb2": 0.06}, "mean_basin_volumes_Å3": {"Fe": 13.3, "Pd": 19.3, "Sb": 24.9}}, "ground_state": {"method": "r²SCAN", "program": "our DFT code", "energy_above_hull_meV_per_atom": 35, "magnetic_order": "antiferromagnetic"}, "run_times": {"this_property": ["Our DFT code, r²SCAN single point with Bader charges (12 atoms, 330 k-points, spin-polarised): 39 s on 16 vCPUs (AMD EPYC)."]}}